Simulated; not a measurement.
{"material": "amorphous Zr₀.₉Ti₀.₁O₂ on Si", "family": "amorphous insulators on silicon, germanium and other cubic channels", "design": {"channel": "Si", "host": "Zr", "guest": "Ti", "share": 0.1, "nitrogen": 0}, "what": "one periodic stack of amorphous Zr₀.₉Ti₀.₁O₂ and Si(001), with two interfaces", "formula": "Ti4Zr33O90Si88", "method": "A stack is periodic, with two abrupt interfaces on Si(001), and has no native oxide, interlayer, hydrogen or fixed charge. The insulator has just enough extra anions to take the electrons of the faces' cut bonds. The insulator was melted and quenched between the faces by the learned potential PET-MAD, with every mass set to 25 u, under restraints that keep the channel whole, its back bonds free of anions, the anions apart and the film unpolarised. Then r²SCAN relaxed it for up to about eight steps at one k-point, with the channel's inner planes held, and lined up the two sides by the potentials at their atoms. The insulator's edges are medians over 6 cells of the glass alone, which PET-MAD quenched and r²SCAN relaxed. They are from PBE0 with 1/ε∞ of exact exchange, in one snapshot of PET-MAD's zero-point and 300 K vibrations. The channel's edges are HSE06's at r²SCAN's lattice, with the valence edge raised as spin–orbit coupling raises r²SCAN's. The code is our DFT code, but for the channel's lattice and spin–orbit shift and the glass's ε∞, which are VASP's.", "check_against_measurements": {"summary": "This method failed its check, against internal photoemission from one group on 12 channels and photoemission from seven groups on silicon. Between channels, a change in the insulator's conduction edge over the channel's valence edge was 0.68 eV off (root mean square), where 0.5 was allowed and predicting no change gives 0.70. A change of insulator was 0.69 eV off for electrons, against 0.64, and 0.87 for holes, against 0.92. Without silica, both were about twice as far off as predicting no change. Against internal photoemission, the conduction edges of insulators other than silica lay 0.5 eV too low on silicon, on average, and 0.5 eV too high on germanium. Barriers for holes were 0.7 eV too high on average, and Al₂O₃'s and HfO₂'s on silicon 0.9 to 2.3 eV too high. Nine of the alloy channels weren't compared, SiGe among them. The channel's gap, which the barrier for electrons subtracts, is unchecked, as are the density, the permittivity and the bonds.", "properties": {}}, "caveats": ["The potential feels no long-range field, and it sets where the ions near the interface end up, and so the interface's dipole. Melting eight pairs again in r²SCAN moved their mean barriers by up to 0.7 eV, and the standard errors leave that out.", "A stack has a gap if r²SCAN gives it over 0.3 eV at its one k-point. The others are averaged in, and the mean is unsound if they are the majority.", "By our own rule, a cell is partly crystallised if its cations' strongest Bragg peak is over half a perfect crystal's. Glassy ones have 0.15 to 0.4 of it, and some lie between.", "The hybrid's gaps of these glasses can miss those of real films by about 2 eV either way. Silica's is 9.9 eV against a measured 8.9 (Afanas'ev and Stesmans, 2000)."], "why_null": "On silicon, melts by this potential put the conduction edges of Al₂O₃, AlN and ZrO₂ 0.9 to 1.7 eV below those from internal photoemission, so such melts' barriers are left null where the cations are mostly Al or mostly Zr.", "against_photoemission": "This very pair wasn't compared. In the check's ZrO₂ on Si, the insulator's conduction edge over the channel's valence edge is 0.57 eV below the median of 3 series of measurements (whose values span 1.0 eV), and the barrier for holes is 0.30 eV above the median of 3 series of measurements (whose values span 0.6 eV). This design may miss by another amount.", "this_stack": {"electron_barrier_ev": null, "hole_barrier_ev": null, "r2scan_gap_at_one_k_point_ev": 0.709}, "mean_of_all_stacks": {"electron_barrier_ev": null, "hole_barrier_ev": null, "percent_with_a_gap": 100.0}, "partly_crystallised": false, "strongest_bragg_peak_of_the_cations": 0.316, "mean_atom_of_the_channel_faces": {"bonds_to_insulator_anions": 2.0, "bonds_to_insulator_cations": 0.0, "bonds_along_the_face": 0.0, "share_with_under_four_bonds": 0.0}, "largest_force_left_ev_angstrom": 0.094, "quench_ps": 13.8, "structure_from_learned_potential": {"lattice_angstrom": [[10.88, 0.0, 0.0], [0.0, 10.88, 0.0], [0.0, 0.0, 29.755]], "sites_fractional": [["Si", 0.0205, 0.0142, 0.4585], ["Si", 0.2173, 0.2323, 0.4601], ["Si", 0.9694, 0.4699, 0.4604], ["Si", 0.2669, 0.778, 0.4541], ["Si", 0.4714, 0.9861, 0.46], ["Si", 0.7551, 0.2664, 0.455], ["Si", 0.5174, 0.5164, 0.4568], ["Si", 0.7298, 0.7169, 0.4577], ["Si", 0.1181, 0.3741, 0.413], ["Si", 0.37, 0.1304, 0.4143], ["Si", 0.1226, 0.8778, 0.4093], ["Si", 0.3728, 0.6252, 0.4129], ["Si", 0.6197, 0.3761, 0.4093], ["Si", 0.8708, 0.1198, 0.4139], ["Si", 0.6237, 0.8751, 0.4167], ["Si", 0.8742, 0.6184, 0.412], ["Si", 0.9958, 0.2466, 0.3666], ["Si", 0.2504, 0.0038, 0.3655], ["Si", 0.9978, 0.7474, 0.3665], ["Si", 0.2476, 0.4988, 0.3675], ["Si", 0.4957, 0.2485, 0.3661], ["Si", 0.7476, 0.9958, 0.3678], ["Si", 0.5002, 0.7512, 0.3673], ["Si", 0.7494, 0.4983, 0.3647], ["Si", 0.125, 0.125, 0.3199], ["Si", 0.375, 0.375, 0.3199], ["Si", 0.125, 0.625, 0.3199], ["Si", 0.375, 0.875, 0.3199], ["Si", 0.625, 0.125, 0.3199], ["Si", 0.875, 0.375, 0.3199], ["Si", 0.625, 0.625, 0.3199], ["Si", 0.875, 0.875, 0.3199], ["Si", 0.0, 0.0, 0.2742], ["Si", 0.25, 0.25, 0.2742], ["Si", 0.0, 0.5, 0.2742], ["Si", 0.25, 0.75, 0.2742], ["Si", 0.5, 0.0, 0.2742], ["Si", 0.75, 0.25, 0.2742], ["Si", 0.5, 0.5, 0.2742], ["Si", 0.75, 0.75, 0.2742], ["Si", 0.125, 0.375, 0.2285], ["Si", 0.375, 0.125, 0.2285], ["Si", 0.125, 0.875, 0.2285], ["Si", 0.375, 0.625, 0.2285], ["Si", 0.625, 0.375, 0.2285], ["Si", 0.875, 0.125, 0.2285], ["Si", 0.625, 0.875, 0.2285], ["Si", 0.875, 0.625, 0.2285], ["Si", 0.0, 0.25, 0.1828], ["Si", 0.25, 0.0, 0.1828], ["Si", 0.0, 0.75, 0.1828], ["Si", 0.25, 0.5, 0.1828], ["Si", 0.5, 0.25, 0.1828], ["Si", 0.75, 0.0, 0.1828], ["Si", 0.5, 0.75, 0.1828], ["Si", 0.75, 0.5, 0.1828], ["Si", 0.125, 0.125, 0.1371], ["Si", 0.375, 0.375, 0.1371], ["Si", 0.125, 0.625, 0.1371], ["Si", 0.375, 0.875, 0.1371], ["Si", 0.625, 0.125, 0.1371], ["Si", 0.875, 0.375, 0.1371], ["Si", 0.625, 0.625, 0.1371], ["Si", 0.875, 0.875, 0.1371], ["Si", 0.0013, 0.001, 0.0894], ["Si", 0.2557, 0.245, 0.0908], ["Si", 0.0025, 0.4985, 0.0935], ["Si", 0.2528, 0.75, 0.0936], ["Si", 0.5095, 0.9918, 0.0895], ["Si", 0.7523, 0.2489, 0.0885], ["Si", 0.507, 0.4943, 0.0898], ["Si", 0.7503, 0.7499, 0.0883], ["Si", 0.1292, 0.3762, 0.049], ["Si", 0.3873, 0.1215, 0.0453], ["Si", 0.1386, 0.879, 0.0469], ["Si", 0.3767, 0.6238, 0.0496], ["Si", 0.6307, 0.3743, 0.0391], ["Si", 0.8819, 0.1266, 0.0406], ["Si", 0.6292, 0.8669, 0.0365], ["Si", 0.8844, 0.6227, 0.0463], ["Si", 0.0, 0.2761, 0.9986], ["Si", 0.287, 0.9783, 0.999], ["Si", 0.0394, 0.7262, 0.0061], ["Si", 0.2391, 0.5151, 0.0044], ["Si", 0.5204, 0.2243, 0.9942], ["Si", 0.7384, 0.0227, 0.9925], ["Si", 0.4693, 0.7486, 0.9952], ["Si", 0.7895, 0.4805, 0.9978], ["Zr", 0.8126, 0.9812, 0.8768], ["O", 0.8069, 0.7443, 0.5034], ["O", 0.239, 0.2078, 0.6989], ["O", 0.4852, 0.6794, 0.7656], ["O", 0.7521, 0.5377, 0.8409], ["O", 0.8752, 0.638, 0.6409], ["O", 0.6358, 0.7117, 0.684], ["Zr", 0.7468, 0.5709, 0.7029], ["O", 0.5449, 0.5103, 0.6234], ["Zr", 0.0958, 0.9809, 0.8248], ["Zr", 0.8576, 0.8815, 0.5475], ["O", 0.6914, 0.9976, 0.7793], ["O", 0.0024, 0.4008, 0.8807], ["O", 0.3133, 0.9325, 0.689], ["O", 0.1784, 0.141, 0.8659], ["O", 0.9957, 0.7199, 0.5596], ["O", 0.7356, 0.0036, 0.5449], ["Zr", 0.1339, 0.0388, 0.5958], ["Zr", 0.4081, 0.4797, 0.5646], ["O", 0.2759, 0.3731, 0.874], ["Zr", 0.3955, 0.5412, 0.9071], ["O", 0.737, 0.4576, 0.5648], ["Zr", 0.8524, 0.1077, 0.759], ["Zr", 0.1011, 0.7159, 0.7575], ["Zr", 0.6859, 0.0972, 0.6677], ["O", 0.6227, 0.6175, 0.4715], ["O", 0.5305, 0.4388, 0.8739], ["O", 0.4349, 0.8419, 0.6235], ["O", 0.7793, 0.9353, 0.6989], ["O", 0.1716, 0.3811, 0.7935], ["O", 0.1268, 0.1152, 0.471], ["Ti", 0.5582, 0.0789, 0.8098], ["O", 0.2736, 0.3759, 0.6036], ["O", 0.7938, 0.9875, 0.9438], ["O", 0.7005, 0.1942, 0.7258], ["Zr", 0.3499, 0.2721, 0.6534], ["O", 0.3739, 0.8619, 0.9833], ["Zr", 0.3537, 0.5521, 0.7352], ["O", 0.7657, 0.4153, 0.6597], ["O", 0.7694, 0.8166, 0.858], ["O", 0.6176, 0.2441, 0.809], ["O", 0.201, 0.8593, 0.5881], ["O", 0.2276, 0.5403, 0.5465], ["O", 0.2081, 0.8764, 0.7712], ["O", 0.6418, 0.0677, 0.866], ["O", 0.3742, 0.6623, 0.6816], ["O", 0.6937, 0.2282, 0.502], ["Zr", 0.0347, 0.5603, 0.6602], ["Zr", 0.1959, 0.0432, 0.7231], ["Zr", 0.9157, 0.2829, 0.6363], ["O", 0.2525, 0.6439, 0.79], ["O", 0.4364, 0.6563, 0.5699], ["O", 0.4245, 0.1616, 0.8565], ["Zr", 0.8557, 0.6942, 0.8217], ["O", 0.2562, 0.0522, 0.9533], ["Ti", 0.1609, 0.7048, 0.5574], ["O", 0.0896, 0.2447, 0.9565], ["O", 0.1951, 0.7439, 0.5001], ["O", 0.9258, 0.5714, 0.7219], ["O", 0.1388, 0.6208, 0.9871], ["O", 0.0223, 0.3736, 0.6822], ["O", 0.7407, 0.2218, 0.6106], ["O", 0.52, 0.3032, 0.5803], ["O", 0.8626, 0.3665, 0.4647], ["Zr", 0.5749, 0.2544, 0.8836], ["O", 0.3722, 0.8764, 0.4692], ["O", 0.1638, 0.5529, 0.7173], ["Zr", 0.6138, 0.8429, 0.7428], ["O", 0.1089, 0.0277, 0.6592], ["O", 0.8844, 0.1292, 0.6726], ["O", 0.4374, 0.4301, 0.7872], ["O", 0.2274, 0.6206, 0.89], ["Ti", 0.6553, 0.3827, 0.6085], ["O", 0.016, 0.5643, 0.7972], ["Zr", 0.3575, 0.787, 0.8156], ["O", 0.2252, 0.2936, 0.5105], ["Zr", 0.5628, 0.6987, 0.6166], ["O", 0.1667, 0.6398, 0.6219], ["O", 0.0037, 0.9224, 0.8823], ["O", 0.912, 0.0621, 0.8224], ["O", 0.5766, 0.0414, 0.6124], ["O", 0.4609, 0.2525, 0.9437], ["O", 0.181, 0.1171, 0.7853], ["Zr", 0.857, 0.596, 0.5727], ["O", 0.0013, 0.4902, 0.5139], ["O", 0.4583, 0.6601, 0.8521], ["O", 0.7225, 0.7317, 0.5848], ["O", 0.3147, 0.0982, 0.617], ["O", 0.8945, 0.3764, 0.9811], ["O", 0.4807, 0.9129, 0.793], ["Zr", 0.1258, 0.3878, 0.556], ["O", 0.0064, 0.0086, 0.7366], ["Zr", 0.9498, 0.9286, 0.6739], ["Zr", 0.2411, 0.2139, 0.921], ["O", 0.9813, 0.646, 0.8764], ["O", 0.4078, 0.3994, 0.7017], ["O", 0.9857, 0.4565, 0.6013], ["O", 0.7367, 0.7074, 0.7668], ["O", 0.4279, 0.1681, 0.7693], ["O", 0.4751, 0.6601, 0.9508], ["O", 0.0054, 0.7949, 0.9597], ["O", 0.3056, 0.4549, 0.9608], ["Zr", 0.2944, 0.2411, 0.8156], ["O", 0.989, 0.812, 0.7982], ["O", 0.5172, 0.2059, 0.6736], ["O", 0.0499, 0.2154, 0.5902], ["O", 0.9528, 0.9445, 0.6052], ["O", 0.9187, 0.2776, 0.7656], ["O", 0.5509, 0.9703, 0.6954], ["Zr", 0.6088, 0.136, 0.5503], ["O", 0.9844, 0.9615, 0.5081], ["O", 0.2244, 0.8595, 0.8582], ["O", 0.4611, 0.4546, 0.5017], ["O", 0.4976, 0.0503, 0.5083], ["O", 0.7577, 0.5383, 0.949], ["O", 0.6471, 0.47, 0.7476], ["Ti", 0.4412, 0.9948, 0.6466], ["Zr", 0.8314, 0.4501, 0.8956], ["Zr", 0.0942, 0.7685, 0.9026], ["O", 0.0786, 0.7825, 0.6905], ["Zr", 0.0274, 0.4132, 0.7514], ["O", 0.63, 0.1253, 0.9824], ["Zr", 0.545, 0.299, 0.7419], ["Zr", 0.2641, 0.7786, 0.6519], ["O", 0.7485, 0.2938, 0.8986], ["Zr", 0.5698, 0.5449, 0.8118], ["Zr", 0.1286, 0.4951, 0.8511]]}, "structure_after_r2scan": {"lattice_angstrom": [[10.88, 0.0, 0.0], [0.0, 10.88, 0.0], [0.0, 0.0, 29.755]], "sites_fractional": [["Si", 0.0198, 0.0183, 0.4562], ["Si", 0.2155, 0.2348, 0.4591], ["Si", 0.968, 0.4708, 0.4588], ["Si", 0.2667, 0.781, 0.4535], ["Si", 0.4705, 0.9877, 0.4596], ["Si", 0.7545, 0.2683, 0.4546], ["Si", 0.516, 0.5203, 0.4567], ["Si", 0.7292, 0.7183, 0.4578], ["Si", 0.1178, 0.3763, 0.4123], ["Si", 0.3698, 0.1326, 0.4145], ["Si", 0.1222, 0.8795, 0.4089], ["Si", 0.3716, 0.6272, 0.4131], ["Si", 0.618, 0.3779, 0.41], ["Si", 0.8688, 0.1222, 0.4134], ["Si", 0.6237, 0.8773, 0.4174], ["Si", 0.8734, 0.6211, 0.4122], ["Si", 0.9959, 0.2474, 0.3661], ["Si", 0.251, 0.005, 0.3653], ["Si", 0.998, 0.7479, 0.3661], ["Si", 0.2484, 0.4998, 0.367], ["Si", 0.4962, 0.2492, 0.366], ["Si", 0.7473, 0.9962, 0.3673], ["Si", 0.5007, 0.7519, 0.3674], ["Si", 0.7492, 0.4988, 0.3649], ["Si", 0.125, 0.125, 0.3199], ["Si", 0.375, 0.375, 0.3199], ["Si", 0.125, 0.625, 0.3199], ["Si", 0.375, 0.875, 0.3199], ["Si", 0.625, 0.125, 0.3199], ["Si", 0.875, 0.375, 0.3199], ["Si", 0.625, 0.625, 0.3199], ["Si", 0.875, 0.875, 0.3199], ["Si", 0.0, 0.0, 0.2742], ["Si", 0.25, 0.25, 0.2742], ["Si", 0.0, 0.5, 0.2742], ["Si", 0.25, 0.75, 0.2742], ["Si", 0.5, 0.0, 0.2742], ["Si", 0.75, 0.25, 0.2742], ["Si", 0.5, 0.5, 0.2742], ["Si", 0.75, 0.75, 0.2742], ["Si", 0.125, 0.375, 0.2285], ["Si", 0.375, 0.125, 0.2285], ["Si", 0.125, 0.875, 0.2285], ["Si", 0.375, 0.625, 0.2285], ["Si", 0.625, 0.375, 0.2285], ["Si", 0.875, 0.125, 0.2285], ["Si", 0.625, 0.875, 0.2285], ["Si", 0.875, 0.625, 0.2285], ["Si", 0.0, 0.25, 0.1828], ["Si", 0.25, 0.0, 0.1828], ["Si", 0.0, 0.75, 0.1828], ["Si", 0.25, 0.5, 0.1828], ["Si", 0.5, 0.25, 0.1828], ["Si", 0.75, 0.0, 0.1828], ["Si", 0.5, 0.75, 0.1828], ["Si", 0.75, 0.5, 0.1828], ["Si", 0.125, 0.125, 0.1371], ["Si", 0.375, 0.375, 0.1371], ["Si", 0.125, 0.625, 0.1371], ["Si", 0.375, 0.875, 0.1371], ["Si", 0.625, 0.125, 0.1371], ["Si", 0.875, 0.375, 0.1371], ["Si", 0.625, 0.625, 0.1371], ["Si", 0.875, 0.875, 0.1371], ["Si", 0.9997, 0.0016, 0.0896], ["Si", 0.2539, 0.2459, 0.0912], ["Si", 0.001, 0.4992, 0.0937], ["Si", 0.2515, 0.751, 0.0937], ["Si", 0.5086, 0.9918, 0.0896], ["Si", 0.7512, 0.2486, 0.0886], ["Si", 0.5055, 0.4952, 0.0902], ["Si", 0.749, 0.7506, 0.0886], ["Si", 0.1257, 0.3747, 0.0493], ["Si", 0.3833, 0.1208, 0.0461], ["Si", 0.1348, 0.879, 0.0469], ["Si", 0.3743, 0.6229, 0.0498], ["Si", 0.6271, 0.3736, 0.0394], ["Si", 0.8782, 0.1252, 0.0403], ["Si", 0.6258, 0.866, 0.0362], ["Si", 0.881, 0.6226, 0.0466], ["Si", 0.9939, 0.2765, 0.9995], ["Si", 0.2833, 0.978, 0.0002], ["Si", 0.0359, 0.7257, 0.0068], ["Si", 0.2348, 0.5148, 0.0057], ["Si", 0.517, 0.2221, 0.9958], ["Si", 0.7332, 0.022, 0.9932], ["Si", 0.4638, 0.7491, 0.996], ["Si", 0.785, 0.4802, 0.9989], ["Zr", 0.8077, 0.981, 0.8775], ["O", 0.8038, 0.7431, 0.5049], ["O", 0.2239, 0.2147, 0.6994], ["O", 0.4795, 0.6779, 0.7667], ["O", 0.7416, 0.5388, 0.8414], ["O", 0.8708, 0.6448, 0.64], ["O", 0.6288, 0.7136, 0.6842], ["Zr", 0.7396, 0.5729, 0.7038], ["O", 0.5421, 0.5198, 0.6217], ["Zr", 0.0894, 0.9803, 0.8254], ["Zr", 0.8577, 0.8876, 0.5461], ["O", 0.6822, 0.0003, 0.7793], ["O", 0.9923, 0.3977, 0.8805], ["O", 0.3098, 0.9408, 0.6906], ["O", 0.1749, 0.1376, 0.8669], ["O", 0.9941, 0.7226, 0.5593], ["O", 0.7351, 0.01, 0.5462], ["Zr", 0.1309, 0.043, 0.5956], ["Zr", 0.4027, 0.4857, 0.5652], ["O", 0.2655, 0.3707, 0.8743], ["Zr", 0.3869, 0.5414, 0.9085], ["O", 0.7386, 0.4589, 0.5647], ["Zr", 0.8454, 0.1074, 0.7586], ["Zr", 0.094, 0.7162, 0.7573], ["Zr", 0.6831, 0.0979, 0.6671], ["O", 0.6218, 0.6199, 0.4721], ["O", 0.5208, 0.4357, 0.8749], ["O", 0.4288, 0.8511, 0.6255], ["O", 0.7765, 0.9429, 0.7], ["O", 0.1628, 0.38, 0.7937], ["O", 0.1244, 0.1187, 0.4708], ["Ti", 0.5503, 0.0807, 0.8106], ["O", 0.2685, 0.3794, 0.6034], ["O", 0.7882, 0.9857, 0.944], ["O", 0.6918, 0.1965, 0.7242], ["Zr", 0.3381, 0.275, 0.6538], ["O", 0.3697, 0.8627, 0.9831], ["Zr", 0.3472, 0.5531, 0.7349], ["O", 0.7571, 0.4206, 0.6602], ["O", 0.7615, 0.8185, 0.857], ["O", 0.6102, 0.2436, 0.8077], ["O", 0.1982, 0.8647, 0.5873], ["O", 0.2228, 0.5435, 0.5469], ["O", 0.2, 0.878, 0.7715], ["O", 0.6363, 0.0705, 0.8664], ["O", 0.3627, 0.6699, 0.6837], ["O", 0.6917, 0.2314, 0.5019], ["Zr", 0.0288, 0.5652, 0.6591], ["Zr", 0.1884, 0.0477, 0.7238], ["Zr", 0.9105, 0.2868, 0.6347], ["O", 0.2458, 0.645, 0.7893], ["O", 0.4208, 0.6648, 0.5729], ["O", 0.4197, 0.1618, 0.8566], ["Zr", 0.8474, 0.6934, 0.8219], ["O", 0.2504, 0.0527, 0.9545], ["Ti", 0.1602, 0.7083, 0.5568], ["O", 0.0807, 0.2435, 0.9565], ["O", 0.1933, 0.7463, 0.4995], ["O", 0.9201, 0.5727, 0.7212], ["O", 0.1355, 0.6207, 0.9878], ["O", 0.0134, 0.3777, 0.6811], ["O", 0.7339, 0.2276, 0.6113], ["O", 0.5155, 0.3087, 0.5813], ["O", 0.8631, 0.3661, 0.4656], ["Zr", 0.5668, 0.2515, 0.8861], ["O", 0.3712, 0.8786, 0.4701], ["O", 0.1573, 0.5508, 0.7175], ["Zr", 0.6072, 0.8434, 0.7436], ["O", 0.1061, 0.0235, 0.6593], ["O", 0.8802, 0.1315, 0.6708], ["O", 0.4271, 0.4275, 0.7872], ["O", 0.2166, 0.6174, 0.8902], ["Ti", 0.6509, 0.3899, 0.6081], ["O", 0.0076, 0.5627, 0.7971], ["Zr", 0.35, 0.7862, 0.8159], ["O", 0.2225, 0.2979, 0.5097], ["Zr", 0.5554, 0.709, 0.6169], ["O", 0.1637, 0.6465, 0.6226], ["O", 0.9958, 0.9208, 0.8825], ["O", 0.9056, 0.0602, 0.8218], ["O", 0.572, 0.0448, 0.6127], ["O", 0.4545, 0.2518, 0.9452], ["O", 0.1707, 0.1189, 0.7862], ["Zr", 0.8504, 0.6043, 0.5713], ["O", 0.0017, 0.4937, 0.5124], ["O", 0.4474, 0.6566, 0.8525], ["O", 0.7143, 0.736, 0.5849], ["O", 0.3059, 0.1029, 0.6174], ["O", 0.89, 0.3775, 0.9809], ["O", 0.4743, 0.9121, 0.7939], ["Zr", 0.1202, 0.3905, 0.5545], ["O", 0.9995, 0.0101, 0.7361], ["Zr", 0.9448, 0.9299, 0.6731], ["Zr", 0.2338, 0.2132, 0.9228], ["O", 0.9696, 0.6427, 0.877], ["O", 0.4055, 0.402, 0.7005], ["O", 0.9809, 0.4615, 0.6005], ["O", 0.7344, 0.7111, 0.7657], ["O", 0.4176, 0.1681, 0.7694], ["O", 0.4671, 0.6615, 0.9507], ["O", 0.9984, 0.7919, 0.96], ["O", 0.2984, 0.4539, 0.9612], ["Zr", 0.2847, 0.2413, 0.8168], ["O", 0.9834, 0.8096, 0.799], ["O", 0.4979, 0.1937, 0.675], ["O", 0.0456, 0.2191, 0.5901], ["O", 0.9503, 0.9474, 0.6044], ["O", 0.9129, 0.2765, 0.7637], ["O", 0.5502, 0.9683, 0.6957], ["Zr", 0.6062, 0.1404, 0.55], ["O", 0.979, 0.9641, 0.5054], ["O", 0.2165, 0.8565, 0.8584], ["O", 0.4591, 0.4635, 0.5028], ["O", 0.4969, 0.0526, 0.5081], ["O", 0.7503, 0.5382, 0.9499], ["O", 0.6384, 0.4707, 0.748], ["Ti", 0.4375, 0.0054, 0.6492], ["Zr", 0.8234, 0.4525, 0.8965], ["Zr", 0.0846, 0.7655, 0.9031], ["O", 0.0724, 0.7834, 0.6909], ["Zr", 0.021, 0.414, 0.7502], ["O", 0.6254, 0.1245, 0.9808], ["Zr", 0.5359, 0.2974, 0.7418], ["Zr", 0.2586, 0.7877, 0.6517], ["O", 0.7405, 0.2955, 0.8984], ["Zr", 0.5589, 0.5401, 0.8131], ["Zr", 0.118, 0.4918, 0.8515]]}, "definitions": "The barrier for holes is the channel's valence edge less the insulator's, and that for electrons is the insulator's conduction edge less the channel's. By our own rule, the glass's valence edge passes over one filled level for every 20 anions, which in oxides usually puts it 0.2 to 0.7 eV under the highest, and with nitrogen can put it further. Its conduction edge passes over up to as many empty levels that are spread over fewer than ten atoms.", "run_times": ["r²SCAN and HSE06 on the channel's crystal in our DFT code (8 atoms): 26 s on 16 vCPUs (Intel Xeon).", "melt, quench and vibrations of the glass with PET-MAD, 6 runs (99 atoms): 1,673 to 2,534 s each on 4 vCPUs (AMD EPYC, Intel Xeon).", "r²SCAN relaxation of the glass in our DFT code, 6 runs (99 atoms): 88 to 442 s each on 16 vCPUs (AMD EPYC, Intel Xeon).", "levels of the glass in our DFT code, once with HSE06 and twice with dielectric-dependent PBE0, 6 runs (99 atoms): 208 to 513 s each on 16 vCPUs (AMD EPYC, Intel Xeon).", "melt and quench of the insulator on the channel with PET-MAD, 10 runs (215 atoms): 408 to 1,411 s each on 16 vCPUs (AMD EPYC, Intel Xeon).", "r²SCAN relaxation of the stack in our DFT code, 10 runs (215 atoms): 114 to 451 s each on 16 vCPUs (AMD EPYC, Intel Xeon)."]}